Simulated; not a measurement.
{"formula": "WSi2", "space_group": "P6_222", "property": "electric field gradients and quadrupole couplings", "method": {"name": "r²SCAN", "program": "dft", "known_error": "In our tests on 74 crystals, 83 quadrupole couplings of various elements lay typically 10% from the measured ones, and within 25% four times in five, though small ones can be far off."}, "notes": ["The gradients are for atoms at rest. Vzz is the tensor's principal value of largest size.", "Spin–orbit coupling is left out, which can move the gradients at and beside W. In our tests it moved some heavy elements' by next to nothing, and Bi's in Bi₂Se₃ by over half.", "We haven't compared a gradient at W with measurement, so the known error doesn't cover it.", "The remaining notes are on the crystal's structure and ground state.", "A real form can lie above another if it is made at high pressure or temperature. DFT can also misrank two forms, as r²SCAN puts rutile above anatase, and hcp Co above bcc.", "In an intermetallic compound, boride, carbide or silicide of a transition metal, the gap in r²SCAN can be too wide as well as too narrow."], "caution": "Some of these results are doubtful; see the notes after them.", "structure": {"cell": {"a": 4.579, "c": 6.609}, "sites": [["W", "3c", 0.5, 0, 0], ["Si", "6i", 0.1636, 0.3272, 0]], "relaxed_in": "r²SCAN", "starting_structure": "a calculated one from the Materials Project"}, "values": {"sites": {"W": {"Vzz_1e21_V_per_m2": -10.3, "asymmetry": 0.22}, "Si": {"Vzz_1e21_V_per_m2": -1.39, "asymmetry": 0.89, "Vzz_axis": "at 76° to its shortest bond (to Si)"}}}, "ground_state": {"method": "r²SCAN", "program": "dft", "energy_above_hull_meV_per_atom": 72, "magnetic_order": "none"}, "notes_on_the_results": {"notes": ["By Löwdin's projections, Si's p orbital along the axis of Vzz holds 0.96 electrons, and the two across it 0.90 each on average. These counts move charge from anions to cations, so they compare only between sites with like neighbours, and to about 0.03 electron. So small an imbalance says little about the gradient.", "Where the asymmetry is near 1, Vzz's sign and axis say little.", "The remaining notes are on the crystal's structure and ground state.", "The crystal lies 72 meV per atom above another structure of this formula, a measured one (COD 1532195) in space group I4/mmm."]}, "run_times": {"this_property": ["r²SCAN single point with electric field gradients (9 atoms, 384 k-points): 4 s on 4 vCPUs (AMD EPYC).", "r²SCAN single point (9 atoms, 384 k-points): 5 s on 4 vCPUs (AMD EPYC).", "Together these used 36 vCPU-seconds."]}}